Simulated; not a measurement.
{"property": "capture of carriers at a defect's level", "host": "4H-SiC", "formula": "SiC", "space_group": "P6_3mc", "defect": "Cl on a site of C next to Si on a site of C", "symbol": "Cl_C–Si_C", "level": "(+2/+1)", "lies_on": "the hexagonal site of C and the quasi-cubic site of C", "series": ["Capture at the levels of Cl_C–Si_C in 4H-SiC", "Capture at the (+2/+1) level of Cl_C in 4H-SiC, alone and with a neighbouring defect", "Capture at the (+2/+1) level of Si_C in 4H-SiC, alone and with a neighbouring defect"], "method": "Every value is calculated by DFT, and not measured, in our plane-wave PAW DFT code. Each is under its method's name: the screened hybrid HSE06; DD-r²SCAN, which is r²SCAN with a share of 1/ε∞ = 0.151 of unscreened exact exchange; the middle-range hybrid HISS; or plain r²SCAN, whose gap is too narrow. The cell has 160 sites, on r²SCAN's lattice, with a shifted 2×2×2 k-mesh and smooth cutoffs centred on 390 eV (HSE06, DD-r²SCAN, HISS and r²SCAN). Each charge's start came from a search of many sites, shapes and spins in r²SCAN and HSE06, on an earlier build. HSE06 relaxed those starts. To find two states that a downhill path joins, one charge's structure is then given the other charge and relaxed. Each method relaxed both states at those spins, and followed each along the line through the minima, with closed shells kept unpolarised. Lower electronic states were searched for at both minima's structures, and not at the other points. The points take a looser SCF tolerance than the default, which moved a test's energy by under 0.2 meV. Where the carrier leaves its orbital on the defect, the difference of the two curves is extended as a straight line. Levels have Kumagai and Oba's correction (Phys. Rev. B 89, 195205), and count from that method's own band edges. The ions beyond the cell are added, as a second vibration that a point charge displaces, to the relaxation energies, Huang–Rhys factors, light, barriers and cross-sections. Cross-sections follow Alkauskas, Yan and Van de Walle (Phys. Rev. B 90, 075202), on each method's anharmonic curves. All take HSE06's electron–phonon coupling with the bands within 26 meV of the edge, uncorrected for the cell's charge, and a point charge's Sommerfeld factor at HSE06's harmonic mean mass. That analysis is by our own code. There is no spin–orbit coupling, dispersion term, vibrational entropy or narrowing of the gap by vibrations.", "lab_check": {"result": "This kind missed most of the marks that were set before it was compared with measurements. Only its levels passed. The figures are HSE06's, mostly for Si, Ge and GaN, and no gate oxide or silicon nitride was checked.", "levels": "Passed in HSE06 and DD-r²SCAN, and missed in the other two. 55 of 57 were found, and missed by 0.13 eV on average (10% of the gap), and by up to 0.67. DD-r²SCAN's missed by 0.13, HISS's by 0.18 and r²SCAN's by 0.28. Differences within a host missed by 0.14 eV, which is 90% of their mean size, though those over 0.2 eV had the right sign in 93% of pairs. The only three in oxides (Ga₂O₃ and ZnO) were all about 0.4 eV too shallow (34 to 71% of their depth). HSE06's gaps of GaN and AlN are 8% too narrow, and the other hybrids' 5 to 16% too wide. Oxides' gaps may be further off.", "relaxation_energies": "Missed. 20 were too large by 0.17 eV on average (53% of the measured mean), as an offset and not a factor, and the other hybrids' were larger still. In GaN about 0.07 eV of that comes from how the measured ones are defined. Changes within a host were good to 28%, and those over 0.1 eV had the right sign in 96% of pairs. Ten phonon energies were 37% too low, largely as they leave out the ions beyond the cell.", "light": "Missed. All 16 energies were too low, by 0.45 eV on average (17%; DD-r²SCAN's missed by 12% and HISS's by 11%) and by up to 1.3 in ZnO, though changes over 0.2 eV within a host all had the right sign. Ten widths in GaN were within 11% on average, but their order was unreliable.", "cross_sections": "Missed badly. 30 of 44 got a value. The 16 that release under three times their relaxation energy were off by a median factor of 10, and by up to 10⁵. The other 14 were off by a median factor of about 6,000, and by up to 10¹⁰ or more, nearly all too low, as were all 7 at attractive centres.", "barriers": "Missed. The cross-sections' own had a value for only 11, which missed by 0.02 eV on average, or as much as their size. Of the 16 classical barriers on the curves, 8 were under 0.1 eV, and the rest were 0.12 to 2.3 eV. So a high barrier or a small cross-section here doesn't show that the real capture is slow."}, "known_error": "A random sample, of 69 levels of 25 defects, was repeated in HSE06 in a cell about twice as large, at one k-point. In gaps over 2 eV the levels moved by 0.3% of the gap on average, the relaxation energies by 1.5% of their mean and the barriers by 5% of theirs. In narrower gaps those were 1.3%, 7% and 27%, the last mostly in a few cases. Cross-sections typically moved under twofold, but at worst by over 10⁵ (in Ge). By the later, fuller set of those repeats, about one in nine distances between the minima, and one in seven Huang–Rhys factors, moved by 10% or more. Searching 26 crossings in all coordinates changed their barriers by about 20% of their mean, and lowered 5 by over 0.1 eV. In a small cell, VASP's HSE06 repeated 172 sums of the two relaxation energies to 0.3% of their mean in the wider gaps, and to 0.5% in the narrower. In one more it ended in another electronic state, and was 55% higher. A barrier that rests on an extended curve is rough. Searching 61 defects again, with three times the random moves, found a lower state at 7 of their 183 stable charges (4%).", "definitions": "Q is the mass-weighted distance along the straight line from the higher charge's minimum (x = 0) to the lower's (x = 1). A charge's relaxation energy is its energy at the other's structure above its own minimum. Its phonon energy is from the cell's curvature along Q about that minimum, and its Huang–Rhys factor counts the phonons in its relaxation. A barrier on the curves is the least classical energy at which the two states meet, with the carrier at its band's edge. Tunnelling or a crossing off the line can make a real activation energy far lower, and a repulsive centre's field adds to it. Marcus's is (released − λ)²/4λ, for the mean relaxation energy λ, where the two are within twofold. A capture is inverted if it releases more than the final charge's relaxation energy. Light's energies are vertical ones, between the level and that band's edge. They're given where they lie in the gap and both charges keep the carrier on the defect, and don't show that it glows. A width is at half height, for a Gaussian. It takes one vibration along the line for all those in the cell, and so is narrower than they would give wherever soft and stiff ones both take part. A cross-section is for direct capture by many phonons alone, into one final structure, and is the coefficient over √(3kT/m), with the density-of-states mass. It leaves out capture through excited or hydrogen-like states, other vibrations, Auger capture and light, so a real one can be far larger. The carrier is taken to be in its band, though many oxides trap holes by themselves. A host's atom between the sites, with an empty site beside it, has sometimes just swung aside by about 1 Å, with its bonds whole. A small v is a vacancy.", "notes_with_values_in_HSE06_unless_they_name_another_method": ["Some of these results are doubtful; see the notes after them."], "band_gap_eV": {"HSE06": 3.14, "DD-r²SCAN": 3.5, "HISS": 3.68, "r²SCAN": 2.61}, "level_above_valence_band_eV": {"HSE06": 2.21, "DD-r²SCAN": 2.4, "HISS": 2.63, "r²SCAN": 1.79}, "distance_between_the_minima_u½Å": {"HSE06": 0.9, "DD-r²SCAN": 0.92, "HISS": 0.95, "r²SCAN": 0.85}, "longest_move_of_an_atom_Å": {"HSE06": 0.12, "DD-r²SCAN": 0.11, "HISS": 0.12, "r²SCAN": 0.11}, "part_of_each_relaxation_energy_from_ions_beyond_the_cell_eV": 0.09, "states": [{"charge": 2, "net_spin_μB": 1, "structure_in_HSE06": "One Cl lies on a 4-fold site of C, with 4 Si at 2.23 to 2.55 Å. One Si lies on a 4-fold site of C, with 4 Si at 2.13 to 2.17 Å. Those two atoms are 3.17 Å apart.", "relaxation_energy_eV": {"HSE06": 0.42, "DD-r²SCAN": 0.48, "HISS": 0.54, "r²SCAN": 0.37}, "phonon_energy_meV": {"HSE06": 54, "DD-r²SCAN": 59, "HISS": 61, "r²SCAN": 54}, "Huang_Rhys_factor": {"HSE06": 6.9, "DD-r²SCAN": 7.4, "HISS": 8.1, "r²SCAN": 6.0}}, {"charge": 1, "net_spin_μB": 0, "structure_in_HSE06": "One Cl lies on a 4-fold site of C, with 4 Si at 2.23 to 2.65 Å. One Si lies on a 4-fold site of C, with 4 Si at 2.13 to 2.17 Å. Those two atoms are 3.17 Å apart. Of the host's other atoms, these have drawn together: Si–Si from 3.08 to 2.51 Å, Si–Si from 3.08 to 2.46 Å and Si–Si from 3.08 to 2.51 Å.", "relaxation_energy_eV": {"HSE06": 0.28, "DD-r²SCAN": 0.33, "HISS": 0.37, "r²SCAN": 0.26}, "phonon_energy_meV": {"HSE06": 52, "DD-r²SCAN": 56, "HISS": 59, "r²SCAN": 50}, "Huang_Rhys_factor": {"HSE06": 4.4, "DD-r²SCAN": 5.0, "HISS": 5.5, "r²SCAN": 4.1}}], "electron_capture": {"reaction": "Cl_C–Si_C(+2) + e⁻ → Cl_C–Si_C(+1)", "centre": "attractive", "energy_released_eV": {"HSE06": 0.93, "DD-r²SCAN": 1.1, "HISS": 1.05, "r²SCAN": 0.82}, "barrier_on_the_curves_eV": {"HSE06": "not found, as the level stops moving", "DD-r²SCAN": "not found, as the level stops moving", "HISS": "not found, as the level stops moving", "r²SCAN": "not found, as the level stops moving"}, "Marcus's_barrier_eV": {"HSE06": 0.24, "DD-r²SCAN": 0.3, "HISS": 0.2, "r²SCAN": 0.2}, "emitted_light_eV": {"HSE06": 0.65, "DD-r²SCAN": 0.77, "HISS": 0.68, "r²SCAN": 0.56}, "its_width_at_0_K_eV": {"HSE06": 0.29, "DD-r²SCAN": 0.32, "HISS": 0.32, "r²SCAN": 0.29}, "absorbed_light_that_frees_the_carrier_eV": {"HSE06": 1.35, "DD-r²SCAN": 1.58, "HISS": 1.59, "r²SCAN": 1.19}, "no_cross_section": "The curves give none."}, "hole_capture": {"reaction": "Cl_C–Si_C(+1) + h⁺ → Cl_C–Si_C(+2)", "centre": "repulsive", "energy_released_eV": {"HSE06": 2.21, "DD-r²SCAN": 2.4, "HISS": 2.63, "r²SCAN": 1.79}, "barrier_rests_on_an_extended_curve_in": "HSE06, DD-r²SCAN, HISS and r²SCAN", "Marcus's_barrier_eV": {"HSE06": 2.5, "DD-r²SCAN": 2.45, "HISS": "over 2.5", "r²SCAN": 1.74}, "emitted_light_eV": {"HSE06": 1.8, "DD-r²SCAN": 1.92, "HISS": 2.1, "r²SCAN": 1.42}, "its_width_at_0_K_eV": {"HSE06": 0.44, "DD-r²SCAN": 0.47, "HISS": 0.5, "r²SCAN": 0.42}, "absorbed_light_that_frees_the_carrier_eV": {"HSE06": 2.49, "DD-r²SCAN": 2.73, "HISS": 3.0, "r²SCAN": 2.05}, "doubts_on_the_cross_section": "In HSE06 the capture releases over three times its relaxation energy, where one vibration gives far too little, and other routes usually take over.", "direct_multiphonon_cross_section_at_300_K_cm²": {"HSE06": "under 1e-24", "DD-r²SCAN": "under 1e-24", "HISS": "under 1e-24", "r²SCAN": "under 1e-24"}, "in_HSE06": {"coupling_eV_per_u½Å": 0.0014, "coupling_taken_at": "Cl_C–Si_C(+2)", "Sommerfeld_factor_at_300_K": 0.0028}}, "agreement_between_methods": {"the_level_lies": {"in the gap's upper half": "HSE06, DD-r²SCAN, HISS and r²SCAN"}, "the_electron's_capture_is": {"inverted": "HSE06, DD-r²SCAN, HISS and r²SCAN"}, "the_hole's_capture_is": {"inverted": "HSE06, DD-r²SCAN, HISS and r²SCAN"}, "range_of_λ_among_the_hybrids_as_percent_of_its_mean": 26}, "atoms_in_HSE06": {"orbital_that_takes_the_carrier": "By Löwdin's projections at x = 0.5 and one k-point, which can make like atoms differ, it has 32% on Si8 (mostly p), and 24% on the half of the atoms that is furthest from the defect.", "bonds_and_near_distances_that_change_most_Å_from_+2_to_+1": ["Si8–Si11 2.619 → 2.463", "Si9–Si8 2.638 → 2.512", "Si8–Si10 2.639 → 2.513", "Si8–Cl1 2.546 → 2.655", "Si11–C2 1.894 → 1.941", "Si9–C1 1.880 → 1.916"], "columns": "atom | place at x = 0, in Å from the defect's middle | move to x = 1, in Å | moments at x = 0 and 1, in μB", "nearest_atoms": ["Cl1 | 0.81 0.47 1.28 | -0.01 0.00 0.01 | 0.02 0.00", "Si1 | -0.81 -0.47 -1.28 | 0.00 0.00 0.00 | 0.00 0.00", "Si2 | 1.01 0.59 -0.98 | 0.00 0.00 0.02 | 0.00 0.00", "Si3 | -0.75 -2.49 -0.56 | 0.01 0.00 0.01 | 0.01 0.00", "Si4 | -2.53 0.59 -0.56 | 0.00 0.00 0.01 | 0.01 0.00", "Si5 | -0.75 -0.43 -3.45 | 0.00 0.00 0.00 | 0.00 0.00", "Si6 | 0.80 2.58 2.00 | 0.00 0.00 0.00 | 0.01 0.00", "Si7 | 2.63 -0.60 2.00 | 0.00 0.00 0.00 | 0.01 0.00", "Si8 | -1.28 -0.74 2.08 | -0.09 -0.05 0.05 | 0.27 0.00", "Si9 | -3.90 -0.46 1.92 | 0.04 -0.02 0.02 | 0.06 0.00", "Si10 | -2.34 -3.15 1.91 | 0.00 0.04 0.02 | 0.06 0.00", "Si11 | -2.33 -1.35 4.40 | 0.00 0.00 -0.07 | 0.07 0.00", "C1 | -5.41 0.45 1.25 | 0.01 -0.01 0.01 | 0.01 0.00", "C2 | -2.30 -1.33 6.30 | 0.00 0.00 -0.02 | 0.01 0.00"]}, "curves_in_HSE06": {"columns": "x | Q in u½Å | the cell's energy in eV above its own minimum, of Cl_C–Si_C(+2) | of Cl_C–Si_C(+1). Brackets mark a point that the curve leaves out, as one charge's electrons are changing their state there or before it, and a dash one that wasn't obtained.", "points": ["-3.40 | -3.07 | 2.627 | –", "-2.72 | -2.45 | 1.562 | (2.017)", "-1.62 | -1.46 | 0.533 | (0.966)", "-0.68 | -0.61 | 0.114 | 0.449", "0.00 | 0.00 | 0.000 | 0.189", "0.25 | 0.23 | 0.018 | 0.115", "0.50 | 0.45 | 0.077 | 0.055", "0.75 | 0.68 | 0.179 | 0.015", "1.00 | 0.90 | 0.330 | 0.000", "1.78 | 1.61 | 1.142 | 0.195", "2.33 | 2.10 | 2.057 | 0.639", "2.88 | 2.60 | (3.305) | 1.429", "3.43 | 3.10 | (4.907) | 2.627"]}, "host_crystal": {"primitive_cell_Å": ["3.0779 0.0000 0.0000", "-1.5390 2.6655 0.0000", "0.0000 0.0000 10.0772"], "supercell_matrix": [[0, 4, 0], [2, -1, -1], [-5, -2, 0]], "nearest_image_Å": 12.3, "means_over_directions_in_r²SCAN": {"optical_permittivity": 6.64, "static_permittivity": 10.0, "mean_longitudinal_optical_phonon_meV": 121}, "masses_of_one_band_and_valley_in_HSE06": {"electron": {"density_of_states": 0.35, "harmonic_mean": 0.34}, "hole": {"density_of_states": 1.6, "harmonic_mean": 0.68}}}, "notes_on_the_results": {"notes_with_values_in_HSE06_unless_they_name_another_method": ["In HSE06, DD-r²SCAN, HISS and r²SCAN the level stops moving along the line before it reaches the conduction band. An excited state, which an extended curve may follow, or other motions could still take it there, so this doesn't show that electrons are captured slowly.", "In HSE06, DD-r²SCAN and r²SCAN part of the carrier's orbital lies far from the defect's middle, so its values may depend on the cell's size."]}, "run_times": ["HSE06 relaxation and search for lower electronic states in our DFT code, 3 runs (160 atoms): 25 s each on one H100.", "HSE06 in our DFT code: both charges' relaxations, the points of both curves, and the searches for lower electronic states (160 atoms): 180 s on one H100.", "HSE06 relaxation of the perfect supercell, and band edges in the primitive cell, in our DFT code (160 atoms): 12 s on one H200.", "HSE06 electron–phonon couplings with the band edges in our DFT code (160 atoms): 95 s on one H100.", "DD-r²SCAN in our DFT code: both charges' relaxations, the points of both curves, and the searches for lower electronic states (160 atoms): 233 s on one H100.", "DD-r²SCAN relaxation of the perfect supercell, and band edges in the primitive cell, in our DFT code (160 atoms): 15 s on one H100.", "HISS in our DFT code: both charges' relaxations, the points of both curves, and the searches for lower electronic states (160 atoms): 303 s on one H100.", "HISS relaxation of the perfect supercell, and band edges in the primitive cell, in our DFT code (160 atoms): 33 s on one H200.", "r²SCAN in our DFT code: both charges' relaxations, the points of both curves, and the searches for lower electronic states (160 atoms): 1,125 s on 32 vCPUs (AMD EPYC 9755).", "r²SCAN relaxation of the perfect supercell, and band edges in the primitive cell, in our DFT code (160 atoms): 17 s on 32 vCPUs (AMD EPYC)."]}